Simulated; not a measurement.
{"formula": "HgCl2", "space_group": "Pnma", "property": "relaxed structure and ground state", "method": {"name": "PBEsol", "program": "dft", "in_general": "The crystal is relaxed with density functional theory in a plane-wave PAW code, using PBEsol, a GGA functional, with spin. DFT starts from a learned potential's guess (PET-MAD or PET-OMat) where that lies near the starting structure, and from the starting structure too where the guess goes far. A few collinear magnetic orders are tried wherever a moment survives, and the relaxation keeps the starting symmetry unless such an order lowers it. All this is at 0 K, for perfectly ordered crystals, without zero-point energy, spin–orbit coupling, a Hubbard U or long-range dispersion forces."}, "structure": {"cell": {"a": 13.7, "b": 6.16, "c": 3.995}, "sites": [["Hg", "4c", 0.1586, 0.25, 0.1024], ["Cl", "4c", 0.2947, 0.25, 0.4509], ["Cl", "4c", 0.5349, 0.25, 0.7882]], "relaxed_in": "PBEsol", "starting_structure": "a measured one from the Crystallography Open Database", "before_relaxation": {"space_group": "Pnma", "cell": {"a": 12.735, "b": 5.963, "c": 4.325}, "sites": [["Hg", "4c", 0.126, 0.25, 0.05], ["Cl", "4c", 0.255, 0.25, 0.406], ["Cl", "4c", 0.496, 0.25, 0.806]]}}, "values": {"volume_Å3_per_atom": 28.09, "density_g_per_cm3": 5.35, "formation_energy_eV_per_atom": -0.666, "band_gap_eV": 2.7, "least_direct_gap_eV": 2.72, "magnetic_order": "none"}, "measured": ["Measured at an unlisted temperature: a = 12.735 Å, b = 5.963 Å and c = 4.325 Å (Wyckoff, Crystal Structures, volume 1, 1963; COD 9009212). The relaxed volume is 2.6% larger. In the measured cell, the relaxed fractional coordinates put the farthest atom 0.54 Å from its measured place."], "notes_on_the_results": {"notes": ["Relaxed HgCl₂: space group Pnma, 12 atoms in the primitive cell, 28.09 Å³ per atom, 5.35 g/cm³", "Neighbours: Hg has 6 Cl (2 at 2.30 to 2.33 and 4 at 2.97 to 3.20 Å, the nearest two 174° apart). Cl1 has 4 Hg (1 at 2.33 and 3 at 3.20 Å). Cl2 has 2 Hg at 2.30 and 2.97 Å (98° apart). The shortest Hg–Hg distance is 3.99 Å.", "The strongest bonds, judged by their lengths, form separate HgCl₂ groups, and the shortest contact between those is Hg–Cl at 2.97 Å.", "DFT ends in this structure both from the starting structure and from a learned potential's guess.", "Formation energy: −0.666 eV per atom, from solid Hg (space group R-3m) and Cl₂ molecules.", "Magnetism: no moments survive from a start with parallel spins.", "Band gap (PBEsol): 2.70 eV, indirect, from a point near k = (0, 0.41, 0) to Γ. The least direct gap is 2.72 eV, at Γ. Here k is in the reciprocal axes of the conventional cell."]}, "run_times": {"this_calculation": ["PBEsol single point, 2 runs (12 atoms, spin-polarised): 20 s (24 k-points) and 20 s (36 k-points) on 4 vCPUs (AMD EPYC).", "PBEsol relaxation, 5 runs (12 atoms): from 7 s (24 k-points, 2 steps) to 4.1 min (24 k-points, 27 steps) on 4 vCPUs, summing to 6.3 min.", "PBEsol relaxation (12 atoms, 112 k-points, 2 steps): 10 s on 16 vCPUs (Intel Xeon).", "PBEsol single point with band energies, 2 runs (12 atoms, 30 k-points): 11 s (bands at 16 k-points) and 18 s (bands at 56 k-points) on 4 vCPUs (Intel Xeon).", "Together these used 33 vCPU-minutes."]}}